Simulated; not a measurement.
{"formula": "Cs3PaNp2S6", "space_group": "C2/m", "property": "orbital make-up of the electronic states", "method": {"name": "r²SCAN+rVV10, with Löwdin's projections of the states", "program": "our DFT code", "known_error": "In our tests on 61 crystals, our DFT code and VASP agreed within 0.05 eV on a centre and 1 point on a share nine times in ten, but another choice of orbitals often changes a share by 10 to 60% of itself, and typically moves a centre by 0.1 eV, or by 0.3 for an early metal's d and 0.7 for a metal's p."}, "notes": ["Our DFT code projects the states on free atoms' orbitals, made orthogonal by Löwdin's method, and our own script averages over energy, so counts and shares are approximate.", "A shell's centre is the mean energy of the middle 80% of its filled states, over all its element's atoms, and its marks are the means around their 10% and 90% points. Its count includes its share of the bonds, so a formally empty shell has one too.", "Energies are from the Fermi level, and states are counted down to −12 eV, or −17 for Cs 5p, Pa 6d, Np 6d and S 3p. A shell may have gaps between its marks, so its centre is a mean and needn't be a level. Weight in a distant band can pull a mark far out, and the centre too.", "In reality the 5f states of Pa and Np are much changed by spin–orbit coupling and by correlation, which are left out, so their figures are only a rough guide.", "Densities of states are of both spins, and are converged to about 5%, except beside narrow peaks and in dips. Those at the Fermi level are averaged over about 0.1 eV, so beside a steep edge they take in its tail.", "The empty d shell of Cs isn't projected on, though those of Ca, Sr and Ba are. So the other atoms' figures take in part of that weight, and can read up to about a fifth higher than they would beside one of those three.", "The rest of the states lies in shells that aren't named, such as most elements' outer s, or in no orbital, as between the atoms. Most metals' empty p shells aren't projected on, so their neighbours' counts and shares take in part of that weight.", "The d shells of Pa and Np are wide enough to take in part of the neighbours' states, so their weight in the filled states and at the Fermi level can be too high.", "These states are calculated without spin–orbit coupling, which would split Cs 5p.", "The remaining notes are on the crystal's structure and ground state.", "Few compounds of Pa have been made, so a missing competing phase is likelier than usual.", "A partly filled 5f shell has several states in r²SCAN, and a calculation can end in one that is up to 0.1 eV per atom above the lowest, with another gap and another ranking of the magnetic orders.", "The ground state's moments on protactinium and neptunium are the spins alone, without the orbital moments that spin–orbit coupling brings. The real moments on protactinium and neptunium, and their order, may be quite different, or they may vanish.", "r²SCAN puts the filled 5f levels of protactinium and neptunium too high and the empty ones too low, which can close a gap.", "r²SCAN+rVV10 can give a metal moments that are too large, or that the real one lacks, and can choose the wrong order."], "structure": {"cell": {"a": 7.154, "b": 12.408, "c": 8.404, "beta": 106.4}, "sites": [["Cs", "2a", 0, 0, 0], ["Cs", "4g", 0, 0.3313, 0], ["Pa", "2d", 0, 0.5, 0.5], ["Np", "4h", 0, 0.1668, 0.5], ["S", "4i", 0.2378, 0, 0.6879], ["S", "8j", 0.2259, 0.3367, 0.6868]], "relaxed_in": "r²SCAN+rVV10", "starting_structure": "a calculated one from the Alexandria database"}, "values": {"filled_shells": {"Cs 5p": {"electrons_per_atom": 5.9, "centre_eV": -10.51, "lower_mark_eV": -11.1, "upper_mark_eV": -10.1}, "Pa 6d": {"electrons_per_atom": 2.4, "centre_eV": null, "lower_mark_eV": null, "upper_mark_eV": -2.2}, "Pa 5f": {"electrons_per_atom": 1.8, "centre_eV": -1.63, "lower_mark_eV": -4.0, "upper_mark_eV": -0.4}, "Np 6d": {"electrons_per_atom": 2.0, "centre_eV": null, "lower_mark_eV": null, "upper_mark_eV": -1.6}, "Np 5f": {"electrons_per_atom": 4.2, "centre_eV": -1.41, "lower_mark_eV": -2.7, "upper_mark_eV": -1.1}, "S 3p": {"electrons_per_atom": 4.7, "centre_eV": -4.15, "lower_mark_eV": -5.2, "upper_mark_eV": -3.4}}, "states_at_the_fermi_level_per_eV_per_atom": 0.46, "mean_states_per_eV_per_atom_in_ranges_from_the_fermi_level": {"−1.5 to 0 eV": 0.5, "−0.3 to 0 eV": 0.25, "0 to 0.3 eV": 0.7, "0 to 1.5 eV": 1.39}, "shares_at_the_fermi_level_percent": {"Pa 5f": 38, "Np 6d": 23, "Np 5f": 16, "Pa 6d": 8, "S 3p": 5, "the rest": 11}, "states_at_the_fermi_level_per_eV_per_atom_of_its_element": {"Pa 6d": 0.42, "Pa 5f": 2.06, "Np 6d": 0.63, "Np 5f": 0.44, "S 3p": 0.042}}, "ground_state": {"method": "r²SCAN+rVV10", "program": "our DFT code", "energy_above_hull_meV_per_atom": 9, "magnetic_order": "antiferromagnetic"}, "notes_on_the_results": {"notes": ["Part of Pa 6d lies far down, among the s bands, which pull its lower mark down to −14.0 eV, and can pull its centre too, which comes out at −5.73 eV, so neither is given as a value.", "Part of Np 6d lies far down, among the s bands, which pull its lower mark down to −13.8 eV, and can pull its centre too, which comes out at −5.37 eV, so neither is given as a value.", "Within 1.5 eV of the Fermi level the density of states, per eV and atom and averaged over about 0.1 eV, is highest (2.38) at +1.10 eV. It stays above half of that from +0.48 to +1.38 eV. Unaveraged, it is under 0.002, as in a gap or a very light band, from about −1.03 to −0.68 eV."]}, "run_times": {"this_property": ["Our DFT code, r²SCAN+rVV10 single point with density of states (24 atoms, 108 k-points, 484-point k-mesh for the density of states, spin-polarised): 13 min on 16 vCPUs (AMD EPYC)."]}}